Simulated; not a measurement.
{"formula": "V2CoGe", "space_group": "P2_1/m", "property": "orbital make-up of the electronic states", "method": {"name": "r²SCAN, with Löwdin's projections of the states", "program": "our DFT code", "known_error": "In our tests on 61 crystals, our DFT code and VASP agreed within 0.05 eV on a centre and 1 point on a share nine times in ten, but another choice of orbitals often changes a share by 10 to 60% of itself, and typically moves a centre by 0.1 eV, or by 0.3 for an early metal's d and 0.7 for a metal's p."}, "notes": ["Our DFT code projects the states on free atoms' orbitals, made orthogonal by Löwdin's method, and our own script averages over energy, so counts and shares are approximate.", "A shell's centre is the mean energy of the middle 80% of its filled states, over all its element's atoms, and its marks are the means around their 10% and 90% points. Its count includes its share of the bonds, so a formally empty shell has one too.", "Energies are from the Fermi level, and states are counted down to −12 eV, or −17 for V 3d, Ge 4s and Ge 4p. A shell may have gaps between its marks, so its centre is a mean and needn't be a level. Weight in a distant band can pull a mark far out, and the centre too.", "Densities of states are of both spins, and are converged to about 5%, except beside narrow peaks and in dips. Those at the Fermi level are averaged over about 0.1 eV, so beside a steep edge they take in its tail.", "The rest of the states lies in shells that aren't named, such as most elements' outer s, or in no orbital, as between the atoms. Most metals' empty p shells aren't projected on, so their neighbours' counts and shares take in part of that weight.", "The remaining notes are on the crystal's structure and ground state.", "r²SCAN puts the magnetic metals Cr, Fe and Co too low in energy beside many of their compounds, so one that has been made can seem unstable, most of all where that element is among its competing phases.", "r²SCAN can give a metal moments that are too large, or that the real one lacks, and can choose the wrong order."], "structure": {"cell": {"a": 5.217, "b": 4.199, "c": 5.139, "beta": 115.42}, "sites": [["V", "2e", 0.1293, 0.25, 0.358], ["V", "2e", 0.6332, 0.25, 0.3451], ["Co", "2e", 0.164, 0.25, 0.8384], ["Ge", "2e", 0.6784, 0.25, 0.8551]], "relaxed_in": "r²SCAN", "starting_structure": "a calculated one from the Alexandria database"}, "values": {"filled_shells": {"V 3d": {"electrons_per_atom": 4.0, "centre_eV": -2.11, "lower_mark_eV": -4.6, "upper_mark_eV": -0.6}, "Co 3d": {"electrons_per_atom": 7.8, "centre_eV": -2.7, "lower_mark_eV": -4.4, "upper_mark_eV": -1.1}, "Ge 4s": {"electrons_per_atom": 1.4, "centre_eV": -10.02, "lower_mark_eV": -11.3, "upper_mark_eV": -6.0}, "Ge 4p": {"electrons_per_atom": 3.3, "centre_eV": -4.23, "lower_mark_eV": -6.3, "upper_mark_eV": -1.7}}, "states_at_the_fermi_level_per_eV_per_atom": 0.68, "mean_states_per_eV_per_atom_in_ranges_from_the_fermi_level": {"−1.5 to 0 eV": 0.8, "−0.3 to 0 eV": 0.46, "0 to 0.3 eV": 0.81, "0 to 1.5 eV": 1.04}, "shares_at_the_fermi_level_percent": {"V 3d": 67, "Co 3d": 24, "Ge 4p": 3, "the rest": 5}, "states_at_the_fermi_level_per_eV_per_atom_of_its_element": {"V 3d": 0.91, "Co 3d": 0.66, "Ge 4s": 0.01, "Ge 4p": 0.083}}, "ground_state": {"method": "r²SCAN", "program": "our DFT code", "energy_above_hull_meV_per_atom": 58, "magnetic_order": "antiferromagnetic"}, "notes_on_the_results": {"notes": ["Within 1.5 eV of the Fermi level the density of states, per eV and atom and averaged over about 0.1 eV, is highest (1.47) at the upper end of that range. Within 1.5 eV of the Fermi level it is lowest (0.39) at −0.25 eV."]}, "run_times": {"this_property": ["Our DFT code, r²SCAN single point with density of states (16 atoms, 252 k-points, 1,536-point k-mesh for the density of states, spin-polarised): 3.0 min on 16 vCPUs (AMD EPYC)."]}}